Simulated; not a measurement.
{"formula": "CeBr3", "space_group": "P6_3/m", "property": "phonon spectrum", "method": {"name": "harmonic phonons by finite displacements in r²SCAN+U", "program": "The DFT code for the forces and phonopy 4.13 for the dynamical matrices, with our own scripts for the force constants, their interpolation and the sums", "known_error": "In our tests of r²SCAN on magnetic insulators, mostly with a U, the highest optical frequency at Γ, without any longitudinal shift, was typically 1% from the measured one and at worst 35% (17 crystals), and the entropy, which lacks the spins' part, up to 22% too low (4). Those tests had phonopy's usual interpolation, and not this one, which hasn't been tested against measurement. It's least sure for the softest sound waves, which it can make too stiff or too soft, and so for the displacements, above all in layers, chains or molecules."}, "notes": ["The force constants are from frozen waves at 4 distinct wavevectors, on a superlattice that is at least 8 Å across.", "Its magnetic state has less symmetry than its space group, as has any distortion that comes with it, which can split modes, and where it makes two kinds of one named point, the softer is listed.", "The LO–TO splitting is from Born charges and ε∞ found by perturbation theory with PBEsol+U, on the crystal as relaxed in PBEsol+U, with a U of 4 eV on Ce, so the longitudinal modes and the highest frequency are less sure than the rest.", "The optical frequencies at Γ are without the shift of the longitudinal modes.", "On a superlattice under 10 Å across the displacements may be off by 5% or more, since it has few of the long waves on which they rest.", "The sums over the modes are given whether or not the crystal survives to each temperature, and leave out anharmonicity, thermal expansion and the spins' part.", "An instability between the calculated wavevectors could be missed, as could a weak one to a uniform strain.", "The Debye temperature is that of a Debye spectrum with the same mean frequency, and can lie far from the usual one, which rests on the sound waves.", "The remaining notes are on the crystal's structure and ground state.", "In our tests on UO₂, CeO₂ and CeF₃, the gap in r²SCAN+U was about 1 to 3 eV too narrow (against the measured gaps in Chen and Kaltsoyannis, J. Phys. Chem. C 126, 11426, 2022; Lukens et al., Chemical Science, 2023; and Itoh et al., Journal of Luminescence, 2009).", "r²SCAN+U can choose the wrong magnetic order, or give one to a crystal that really has none."], "caution": "Some of these results are doubtful; see the notes after them.", "values": {"has_imaginary_modes": false, "highest_frequency_cm-1": 174, "optical_frequencies_at_gamma_cm-1": [68, 70, 70, 73, 103, 103, 104, 104, 104, 109, 115, 115, 129, 129, 133, 133, 133, 138, 138, 139, 157], "highest_longitudinal_frequency_at_gamma_cm-1": 174, "frequencies_at_zone_boundary_cm-1": {"M": [25, 42, 52, 56, 56, 66, 84, 91, 96, 96, 97, 106, 114, 117, 120, 126, 129, 133, 135, 138, 145, 151, 161, 172], "L": [55, 55, 61, 61, 78, 78, 86, 86, 89, 89, 101, 101, 115, 115, 118, 118, 126, 126, 136, 136, 147, 147, 158, 158], "A": [62, 62, 63, 63, 83, 83, 88, 88, 88, 88, 104, 104, 105, 105, 114, 114, 126, 126, 140, 140, 141, 141, 162, 162]}, "dispersion_cm-1": {"(ζ, 0, 0)": {"ζ = 0": [0, 0, 0, 68, 70, 70, 73, 103, 103, 104, 105, 109, 115, 115, 118, 129, 129, 133, 133, 138, 138, 139, 157, 168], "ζ = 1/8*": [9, 13, 17, 65, 67, 70, 79, 100, 101, 102, 106, 108, 116, 117, 118, 125, 130, 133, 135, 139, 139, 141, 158, 169], "ζ = 1/4*": [17, 26, 32, 59, 65, 70, 84, 95, 99, 99, 103, 106, 116, 118, 120, 122, 129, 134, 136, 137, 141, 146, 160, 170], "ζ = 3/8*": [23, 36, 46, 56, 60, 69, 85, 91, 97, 97, 98, 106, 115, 117, 120, 126, 127, 134, 135, 137, 144, 150, 161, 171], "ζ = 1/2": [25, 42, 52, 56, 56, 66, 84, 91, 96, 96, 97, 106, 114, 117, 120, 126, 129, 133, 135, 138, 145, 151, 161, 172]}, "(ζ, ζ, 0)": {"ζ = 0": [0, 0, 0, 68, 70, 70, 73, 103, 103, 104, 105, 109, 115, 115, 118, 129, 129, 133, 133, 138, 138, 139, 157, 168], "ζ = 1/6*": [22, 29, 35, 59, 63, 69, 85, 93, 97, 100, 101, 106, 116, 119, 119, 123, 127, 134, 137, 139, 141, 147, 161, 169], "ζ = 1/4*": [34, 41, 43, 56, 57, 67, 85, 92, 94, 97, 100, 104, 114, 118, 122, 123, 127, 134, 136, 140, 143, 154, 162, 168], "ζ = 1/3*": [46, 46, 46, 50, 50, 68, 86, 93, 94, 94, 102, 102, 113, 120, 120, 123, 130, 130, 138, 138, 145, 159, 159, 167], "ζ = 1/2": [25, 42, 52, 56, 56, 66, 84, 91, 96, 96, 97, 106, 114, 117, 120, 126, 129, 133, 135, 138, 145, 151, 161, 172]}, "(0, 0, ζ)": {"ζ = 0": [0, 0, 0, 68, 70, 70, 73, 103, 103, 104, 104, 105, 115, 115, 129, 129, 133, 133, 133, 138, 138, 139, 157, 174], "ζ = 1/8*": [21, 21, 34, 67, 69, 70, 87, 96, 97, 100, 100, 105, 120, 121, 130, 131, 131, 131, 131, 135, 135, 139, 156, 174], "ζ = 1/4*": [40, 40, 63, 68, 70, 71, 87, 88, 93, 94, 106, 107, 118, 119, 124, 125, 125, 133, 134, 136, 136, 137, 152, 174], "ζ = 3/8*": [54, 54, 67, 68, 78, 80, 84, 85, 89, 89, 109, 110, 112, 112, 113, 115, 118, 135, 138, 139, 140, 140, 153, 171], "ζ = 1/2": [62, 62, 63, 63, 83, 83, 88, 88, 88, 88, 104, 104, 105, 105, 114, 114, 126, 126, 140, 140, 141, 141, 162, 162]}}, "density_of_states": {"bin_width_cm-1": 10, "percent_of_modes": [0, 0, 1, 2, 3, 5, 7, 5, 10, 8, 9, 10, 12, 10, 9, 5, 4, 0]}, "mean_frequency_cm-1": 105, "mean_frequency_by_element_cm-1": {"Ce": 98, "Br": 108}, "debye_temperature_of_the_mean_frequency_K": 202, "widest_gap_cm-1": 0, "zero_point_energy_meV_per_atom": 19.6, "vibrational_free_energy_meV_per_atom": {"50 K": 18, "100 K": 12, "200 K": -17, "298 K": -57, "600 K": -224, "1000 K": -505}, "vibrational_entropy_J_per_K_mol_atoms": {"50 K": 7.0, "100 K": 18.7, "200 K": 34.2, "298 K": 43.8, "600 K": 61.0, "1000 K": 73.7}, "isochoric_heat_capacity_J_per_K_mol_atoms": {"50 K": 12.5, "100 K": 20.4, "200 K": 23.7, "298 K": 24.4, "600 K": 24.8, "1000 K": 24.9}, "isochoric_specific_heat_at_298_K_J_per_g_K": 0.257, "mean_on_site_force_constant_N_per_m": {"Ce": 93, "Br": 60}, "rms_displacement_along_one_axis_at_298_K_Å": {"Ce": 0.109, "Br": 0.117}, "rms_displacement_along_one_axis_at_0_K_Å": {"Ce": 0.039, "Br": 0.048}, "rms_displacement_by_axis_at_298_K_Å": {"Ce": {"c": 0.093, "perpendicular to c": 0.116}, "Br": {"c": 0.113, "perpendicular to c": 0.119}}}, "measured": ["Measured: heat capacity 24.308 cal/(mol K), or 25.426 J/(K·mol of atoms) (298 K).", "Measured: heat capacity 100.83 J/(mol K) (298.15 K).", "Measured: heat capacity 24.308 cal/(mol K) (298 K)."], "structure": {"cell": {"a": 8.084, "c": 4.43}, "sites": [["Ce", "2c", "1/3", "2/3", 0.25], ["Br", "6h", 0.389, 0.0885, 0.25]], "relaxed_in": "r²SCAN+U (U = 1 eV on Ce)", "starting_structure": "a calculated one from the Materials Project"}, "ground_state": {"method": "r²SCAN+U", "program": "dft", "energy_above_hull_meV_per_atom": 0, "magnetic_order": "ferromagnetic", "kind_of_order_is_decided_in_this_method": false}, "notes_on_the_results": {"notes": ["For the interpolation, each force constant, apart from the dipoles' part, which is summed by Ewald's method, is shared among its pair's periodic images, with weights that fall as the seventh power of their distance, and the shares are then adjusted to meet Born and Huang's conditions of rotational invariance and zero stress. That leaves the modes at the superlattice's own wavevectors as they were calculated.", "The zone's boundary is listed only where a wave doubles the cell. The softest mode there has 59% of its kinetic energy on Br and 41% on Ce, and moves the atoms mostly perpendicular to c.", "The spectrum has no gap wider than 6 cm⁻¹.", "The forces are those of its calculated ferromagnetic order at 0 K.", "Its d or f orbitals are ordered, and how its modes split depends on which of their states the search found.", "The dispersion's lines are in the reciprocal axes of the conventional cell, and run from Γ up to the wave that doubles the primitive cell. A point with * is interpolated, which is least sure for the lowest branches, and can make a real mode imaginary, or an imaginary one real. At ζ = 0 the longitudinal modes have their shift for that direction. On a superlattice under 10 Å across, a low mode with * can be off by half or more, as one was in our test of HfVGe.", "The remaining notes are on the crystal's structure and ground state.", "The magnetic order is undecided, since the lowest states are too close to rank with confidence.", "The gap depends on the order: in r²SCAN+U and on the same k-points, another state, with opposed spins and no net moment, has a gap that is 0.09 eV wider."]}, "run_times": {"this_property": ["r²SCAN+U single point (8 atoms, 128 k-points, spin-polarised): 2.4 min on 4 vCPUs (AMD EPYC).", "r²SCAN+U single point, 36 runs (spin-polarised): from 1.7 min (8 atoms, 128 k-points) to 5.3 min (16 atoms, 64 k-points) on 16 vCPUs (AMD EPYC), summing to 2.2 h.", "PBEsol+U single point, 4 runs (8 atoms, 45 k-points, spin-polarised): from 16 s (light settings) to 68 s on 4 vCPUs (AMD EPYC), summing to 2.1 min.", "PBEsol+U search for the lowest filling of the orbitals, 2 runs (8 atoms, 16 k-points, spin-polarised, light settings): 9 to 32 s each on 4 vCPUs (AMD EPYC).", "PBEsol+U relaxation (8 atoms, 45 k-points, spin-polarised, 9 steps): 1.7 min on 4 vCPUs (AMD EPYC).", "PBEsol+U relaxation (8 atoms, 225 k-points, spin-polarised, 5 steps): 53 s on 16 vCPUs (AMD EPYC).", "PBEsol+U single point with band energies, 2 runs (8 atoms, 225 k-points, spin-polarised): 44 s (bands at 3 k-points) and 72 s (bands at 52 k-points) on 4 vCPUs (AMD EPYC).", "PBEsol+U DFPT permittivity and Born charges with their ground state (8 atoms, 45 k-points, 96-point k-mesh for the field's response in a reduced basis, 288-point k-mesh for the sum of the electric susceptibility, spin-polarised): 3.0 min on 4 vCPUs (AMD EPYC).", "phonopy, phonon spectrum and thermal properties from given force constants (8 atoms): 2 s on 4 vCPUs (AMD EPYC).", "phonopy, phonon spectrum and thermal properties from given force constants (8 atoms): 5 s on 1 vCPU (Intel Xeon).", "phonopy, phonon density of states from given force constants (8 atoms): 2 s on 1 vCPU (Intel Xeon).", "phonopy, phonon dispersion from given force constants (8 atoms): 1 s on 1 vCPU (Intel Xeon).", "Together these used 36 vCPU-hours."]}}